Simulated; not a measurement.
{"formula": "SrTi0.5Ru0.5O3", "space_group": "Pm-3m", "property": "random alloy", "of": {"alloy": "SrTi1-xRuxO3", "x": 0.5}, "method": {"name": "r²SCAN on a special quasirandom cell of 80 atoms, at 0 K and without the entropy of mixing", "program": "The DFT code, and icet 4.0 for the arrangement", "known_error": "We have no test on such alloys, and in our tests on six alloys of two metals, the mixing energy missed the measured or fitted one by 17 meV per atom on average, and by 48 in Cu–Au."}, "notes": ["In our tests on metals, r²SCAN made strong magnets' moments 14% too large on average, and gave moments to many that have no magnetic order, which can also shift a mixing energy.", "Without a U, r²SCAN's gap in a compound with moments on an open d shell can be several times too narrow, or missing.", "Spin–orbit coupling is left out, though it is strong on Ru, and can change or remove the moments, and with them the order and any gap.", "The distances are means over each shared site's 6 nearest atoms."], "caution": "Some of these results are doubtful; see the notes after them.", "structure": {"cell": {"a": 3.915}, "sites": [["Sr", "1a", 0, 0, 0], [{"Ti": 0.5, "Ru": 0.5}, "1b", 0.5, 0.5, 0.5], ["O", "3c", 0, 0.5, 0.5]], "relaxed_in": "r²SCAN", "starting_structure": "one between the relaxed SrTiO3 and SrRuO3, both begun in the structure of SrTiO3, which is a measured one from the Crystallography Open Database"}, "values": {"mixing_energy_meV_per_atom": -24.1, "interaction_parameter_eV_per_shared_site": -0.483, "formation_energy_eV_per_atom": -2.763, "net_spin_moment_μB_per_atom": 0.2, "mean_sizes_of_spin_moments_in_atomic_spheres_μB": {"Ru": 1.11, "O": 0.09}, "density_g_per_cm3": 5.82, "volume_Å3_per_atom": 12.0, "volume_above_vegards_law_percent": -0.6, "mean_nearest_neighbour_distances_Å": {"Ti–O": 1.95, "Ru–O": 1.98}}, "ground_state": {"method": "r²SCAN", "program": "dft", "energy_above_hull_meV_per_atom": 0}, "notes_on_the_results": {"notes": ["The cell has no gap in r²SCAN, so HSE06 wasn't run.", "By a learned potential, SrTiO3 would distort in this structure and gain 3 meV per atom. Its energy and volume leave that out, while the alloy's cell was free to distort, so the mixing energy may be too low, and the departure from Vegard's law may be the distortion's.", "By a learned potential, SrRuO3 would distort in this structure and gain 40 meV per atom. Its energy and volume leave that out, while the alloy's cell was free to distort, so the mixing energy may be too low, and the departure from Vegard's law may be the distortion's.", "Among measured and predicted phases the hull is of Sr2TiRuO6 (Fm-3m), and lies 26 meV per atom below the end members in this structure, from which the mixing energy is taken.", "The mixing energy takes the end members on the cell's own k-points, and would be −24.1 meV per atom with them on their usual meshes. In our tests on small cells of metals, the k-points left errors of up to 4 meV per atom in the mixing energy.", "The cell's spins were started in the ferromagnetic order that was found for SrRuO3. No other start was tried, so a lower state may exist, and a real alloy's spins may be disordered. The mixing energy is taken from each end member's own lowest state, which for SrTiO3 has no moments.", "The structure is the supercell's average, in SrTiO3's symmetry, and the atoms lie up to 0.33 Å from its sites. A learned potential took the relaxation's first steps, and DFT finished it.", "The formation energy is relative to fcc Sr (ferromagnetic in r²SCAN, unlike the real metal; the moments lower it by about 8 meV per atom), hcp Ru, ω-Ti (lower in r²SCAN than its usual form) and O₂ molecules.", "Another structure of this formula, one from OQMD in space group Fm-3m, lies 2 meV per atom below the crystal, which counts as a tie, and has nearly the same volume."]}, "run_times": {"this_property": ["r²SCAN single point, 15 runs: from 1 s (5 atoms, 500 k-points, light settings) to 17 s (20 atoms, 128 k-points, spin-polarised, light settings) on 4 vCPUs, summing to 92 s.", "r²SCAN single point, 2 runs (spin-polarised): 13 s (10 atoms, 810 k-points) and 24 s (20 atoms, 512 k-points) on 16 vCPUs (AMD EPYC).", "r²SCAN single point (80 atoms, 5×5×5 k-mesh, spin-polarised): 16 min on 32 vCPUs (AMD EPYC).", "r²SCAN relaxation, 2 runs (5 atoms): 11 s (128 k-points, 3 steps) and 12 s (686 k-points, spin-polarised, 5 steps) on 4 vCPUs.", "r²SCAN relaxation, 3 runs (spin-polarised): from 18 s (10 atoms, 294 k-points, 5 steps) to 70 min (80 atoms, 60 k-points, 3 steps) on 16 vCPUs, summing to 71 min.", "r²SCAN single point with band energies, 3 runs (5 atoms): from 5 s (128 k-points, bands at 4 k-points) to 13 s (2,048 k-points, bands at 140 k-points, spin-polarised) on 4 vCPUs, summing to 25 s.", "The learned potential PET-MAD, first guess at the structure, which DFT may not use (5 atoms): 21 s on 4 vCPUs (Intel Xeon).", "The learned potential PET-OMat, relaxations of the shaken end members, with the choice of their supercell (80 atoms): 99 s on 4 vCPUs (Intel Xeon).", "icet and the learned potential PET-OMat, search for a special quasirandom structure, and its relaxation to start DFT from (80 atoms): 68 s on 4 vCPUs (Intel Xeon).", "r²SCAN relaxation, unconverged, 2 runs (80 atoms, 60 k-points, spin-polarised, 6 steps): 95 min to 1.8 h each on 16 vCPUs (AMD EPYC).", "Together these used 81 vCPU-hours.", "Its runs, timed or not, include those on its pure end members."]}}